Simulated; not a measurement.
{"formula": "Zr3Ru4In", "space_group": "R-3m", "property": "optical response and colour of a metal", "method": {"name": "r²SCAN", "program": "dft", "known_error": "In our tests on 21 metals, its reflectance near 633 nm missed the measured one by 4 percentage points in the median, but by 19 to 28 in copper, TiN and AuAl₂, and in an earlier test by 38 in VN."}, "notes": ["The spectrum is that of independent particles, without local fields or spin–orbit coupling. The free electrons' damping isn't calculated, but taken as 0.1 eV. The transitions between bands are smeared by 0.1 eV, and their lifetimes, which would smooth peaks and dips, are left out.", "A reflectance is a flat surface's at normal incidence, and the colour is that of its mirror reflection in daylight. They and ε are means over polarisations. The film is free-standing and has that mean ε, and the sunlight is AM1.5G. The sphere is far smaller than the wavelength, and a value for a range is a mean over photon energy. The dip is the lowest clear local minimum from 390 to 750 nm, and its place is only rough.", "The lowest plasmon is taken as the first energy at which ε₁ rises through zero with an ε₂ under 2, or under 5 if that zero is sharp. The strongest peak of energy loss can lie far higher. Over 8 eV ε₁ often grazes zero, so the plasmon can be many eV wide, and another zero could have counted. Its energy hasn't been tested against measurement."], "structure": {"cell": {"a": 4.588, "c": 22.378}, "sites": [["Zr", "3a", 0, 0, 0], ["Zr", "6c", 0, 0, 0.246], ["Ru", "6c", 0, 0, 0.1213], ["Ru", "6c", 0, 0, 0.3731], ["In", "3b", 0, 0, 0.5]], "relaxed_in": "r²SCAN", "starting_structure": "a calculated one from the Alexandria database"}, "values": {"unscreened_plasma_energy_of_free_electrons_eV": 3.98, "least_unscreened_plasma_energy_over_polarisations_eV": 3.89, "polarisation_of_plasmon_and_onset": "none, as they are those of the mean ε", "lowest_plasmon_eV": 13.39, "interband_onset_eV": null, "reflectance_percent": {"450 nm": 54, "550 nm": 52, "633 nm": 48, "650 nm": 47}, "permittivity_at_633_nm": {"ε1": 15, "ε2": 19}, "dip_in_reflectance": {"wavelength_nm": 690, "reflectance_percent": 46}, "interband_ε2": {"0.5 eV": 32, "0.75 eV": 17, "1 eV": 19, "1.25 eV": 25, "1.5 eV": 28, "2 eV": 20, "3 eV": 21, "5 eV": 14}, "colour_CIELAB": {"L*": 77, "a*": -1, "b*": -2, "C*": 2}, "sunlight_absorbed_by_an_opaque_piece_percent": 47, "daylight_through_a_10_nm_film_percent": 18, "width_of_hyperbolic_range_eV": 0.0, "absorption_of_a_small_sphere_in_water_um2_per_um3": {"400 to 700 nm": 8.4, "700 to 1350 nm": 4.2}, "mean_interband_ε2_from_800_to_2500_nm": 24}, "ground_state": {"method": "r²SCAN", "program": "dft", "energy_above_hull_meV_per_atom": 0, "magnetic_order": "none"}, "notes_on_the_results": {"notes": ["The free electrons' plasma energy is 3.98 eV (3.9 across c and 4.1 along c). The mean ε₁ first rises through zero at 0.79 eV, but with an ε₂ of 18 that is too damped to count as a plasmon. The lowest zero that is sharp, or has little loss, is the plasmon at 13.39 eV.", "Up to 8 eV, the mean ε₂ of the transitions between bands has local peaks of 32 at 0.5 eV, 31 at 1.4 eV and 25 at 2.7 eV. It is already over 1 at 0.3 eV, the lowest energy that is looked at, so no onset is given. A clear window, in which it stays under 1 just above the plasmon, is looked for only where the plasmon lies under 5 eV.", "At 633 nm, depending on the polarisation, it reflects 47% across c and 51% along c, a contrast of 4 points.", "Between 0.5 and 5 eV, a small sphere of it in water absorbs with its most prominent peak at 0.80 eV, where its cross-section for each volume is 4.6 μm² per μm³ and ε is −1.4 + 17i for the polarisation that absorbs most. By 5 eV that cross-section has risen further, to 37. The sphere's plasmon needs ε₁ near −3.5 and a small ε₂.", "From 3.70 eV to 4.09 eV, ε₁ is negative for one polarisation and positive for another, and that is the widest of several such stretches. But to count as hyperbolic it has to be larger in size than ε₂ in both, and no such range is 0.05 eV wide. Within that stretch it comes nearest at 3.97 eV, where ε is −2.2 + 21i across c and 2.4 + 22i along c."]}, "run_times": {"this_property": ["r²SCAN single point with independent-particle optics (8 atoms, 500 k-points, 76 empty bands): 76 min on 4 vCPUs (AMD EPYC)."]}}